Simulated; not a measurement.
{"material": "amorphous SiO₂/largely crystalline HfO₂ with an oxide layer of Nd, at 3.6×10¹⁴ cations/cm²", "family": "thinner and thicker dipole layers between amorphous silica and largely crystalline hafnia", "design": {"dopant": "Nd", "codopant": null, "share": 50, "cations": 4}, "added_cations_1e14_per_cm2": {"Nd": 3.63}, "method": "Learned potentials made this structure. NEP89 quenched the two films, and PET-MAD relaxed them, and then, with every mass set to 25 u, melted the middle of the stack at 5000 K, held it at 3200 K for 4.5 ps, cooled it to 1400 K in 9 ps and then to 100 K, and relaxed it. r²SCAN in our DFT code at 500 eV (PAW, Γ point, dipole correction) then relaxed it for up to 12 steps, towards 0.12 eV/Å. Atoms tagged 0 stayed where the potentials put them, and those tagged 2 moved as one body. The undoped stacks' and crystalline oxides' values were calculated beforehand in our DFT code, with the same PAW files. A threshold shift is the vacuum step of a blank, which is the same stack with a layer of HfO₂, less this stack's. The learned potential is poor for open 4f shells, so it melted La in place of Nd, and only the DFT relaxation tells the two apart. There Nd is trivalent, with its 4f electrons held in the core, so their levels are left out of the gap. The blank's layer has as many cations as this one. What HSE06 adds to the blank is taken from a blank with eight. No cell was tested for whether bonds still join the silica to the hafnia.", "check_against_measurements": "At this dose the method failed its check. With La, Al and Y, mean shifts from the blank were 0.165 V off, where predicting no shift gives 0.166, though the three came out in the measured order. From the stack with no layer, which wasn't the check's zero, they were 0.05 V off. The measured values were interpolated or scaled from other doses, and the other elements and quantities are unchecked at this one. No measured shift was compared for Nd.", "limits": "There is no silicon channel, gate metal or fixed charge, and the layer was put at the interface by hand. The potentials have no explicit long-range electrostatics. PET-MAD's energies favour large dipoles more than r²SCAN's do, so it probably exaggerates differences between layers. The slab's free faces can set its gap. The melt's height is fixed by an assumed volume for each oxide, which the added thickness mostly repeats.", "note": "This is one small glass. Its step scatters from glass to glass by 0.6 to 1.2 V, depending on the layer, so only the mean of many is a prediction. A state's shares are as our DFT code divides it among the atoms, and another division would give other shares.", "caution": "Some of these results are doubtful; see the notes after them.", "zero_of_the_shifts": "The blank only adds HfO₂ to HfO₂, which should shift nothing, yet its vacuum step lies 0.21 ± 0.05 V from that of the stack with no layer, for an unknown cause. So the zero of these shifts is unsure by about that much, and those from the blank were mostly more negative than the measured ones.", "threshold_shift_of_all_cells_V": {"mean": -0.3, "standard_error": 0.073, "cells": 127, "mean_from_the_stack_with_no_layer": -0.086}, "r2SCAN": {"vacuum_step_hafnia_less_silica_eV": -1.749, "slab_gap_eV": 3.67, "highest_filled_state_shares": {"Si": 0.04, "O": 0.95, "Hf": 0.01, "Nd": 0.01}, "lowest_empty_state_shares": {"Si": 0.0, "O": 0.4, "Hf": 0.6, "Nd": 0.0}, "threshold_shift_V": 0.414, "largest_force_left_eV_per_angstrom": 0.096, "dopants": {"Nd": {"effective_coordination_number": 5.04, "oxygen_bond_angstrom": 2.352, "share_of_its_oxygens_on_Si": 0.68, "share_of_its_oxygens_on_Hf": 0.45}}, "Si_O_Si_bridges": 40, "oxygens_on_one_Si": 16, "O_O_bonds": 0}, "structure_from_the_learned_potentials": {"cell_angstrom": [10.5, 10.5, 28.0], "elements": "Si O O Si Si O O O O Si O O O Si O Si O Si O O O O Si O Si Si Si Si O O Si O O O Si Si Si Si O O O O Si O O O Si O O O O O O O O Si O O O O O O O O O Si O Si O Si O Si O O O Hf O O Hf O Hf Hf Hf O O Hf Hf O Hf O O O Hf O Hf O O O O O Hf Hf O O Hf O Hf O O O O O O Hf Hf O O Hf O O O O O Hf O Hf O O O Hf O Hf O O O Hf Hf O O Hf O O O O O O Nd O Nd O Nd O Nd O", "tags": "0111101011101010110111000111001100110100100001010011111111011110001000012122112121212112222112111121222122111121111221221211222222122112121121211111111111", "positions_angstrom": [[6.169, 8.598, 8.413], [4.288, 3.07, 11.224], [10.09, 3.357, 9.434], [1.444, 8.459, 14.183], [6.381, 6.668, 15.279], [3.147, 6.063, 6.654], [3.869, 5.38, 10.082], [7.966, 6.501, 5.91], [5.102, 7.943, 9.597], [1.141, 7.124, 10.161], [4.461, 8.585, 17.153], [3.481, 0.656, 8.073], [2.576, 9.166, 13.233], [1.668, 5.991, 7.344], [4.223, 10.358, 14.975], [1.436, 3.488, 6.045], [2.167, 5.124, 15.428], [0.248, 0.686, 14.675], [7.749, 8.847, 8.604], [1.772, 3.82, 11.058], [5.165, 0.991, 10.112], [0.985, 6.96, 13.633], [9.06, 3.06, 6.39], [9.16, 4.525, 7.035], [2.323, 1.757, 8.261], [0.232, 4.187, 10.692], [5.724, 5.445, 12.612], [4.13, 6.969, 10.546], [2.502, 4.258, 5.032], [5.231, 5.897, 5.254], [8.875, 7.867, 9.432], [6.312, 1.762, 12.264], [0.892, 1.212, 8.783], [1.892, 6.64, 8.824], [3.908, 10.064, 13.406], [9.912, 3.229, 13.397], [6.396, 6.218, 6.398], [0.836, 5.644, 14.607], [6.425, 4.864, 7.335], [9.197, 1.808, 7.424], [8.122, 7.652, 10.829], [5.918, 7.503, 7.253], [6.14, 3.351, 6.758], [2.119, 2.193, 6.709], [5.834, 2.175, 7.828], [3.029, 3.01, 9.011], [3.899, 4.96, 5.681], [2.583, 7.514, 10.907], [10.445, 3.09, 5.45], [4.702, 3.563, 6.009], [9.64, 3.651, 11.822], [10.402, 1.684, 13.418], [0.272, 5.808, 10.663], [5.114, 9.521, 12.502], [6.674, 4.735, 11.553], [4.864, 1.597, 11.62], [4.572, 4.604, 13.327], [8.847, 1.107, 9.944], [7.493, 2.953, 5.875], [6.73, 6.205, 13.72], [0.214, 9.601, 14.179], [10.48, 8.243, 9.87], [7.25, 1.107, 17.359], [9.209, 6.753, 8.242], [0.376, 6.528, 6.423], [5.028, 0.92, 8.492], [1.999, 8.189, 15.633], [9.854, 1.72, 8.906], [5.696, 10.062, 7.992], [9.309, 6.097, 6.793], [1.32, 4.409, 7.404], [3.238, 3.901, 10.348], [7.437, 10.206, 21.151], [5.999, 6.254, 18.691], [2.183, 2.47, 22.916], [5.687, 3.842, 21.441], [3.71, 5.769, 18.103], [2.262, 8.501, 19.175], [3.939, 6.425, 22.544], [3.707, 1.079, 12.674], [2.187, 3.84, 21.443], [3.83, 2.166, 18.718], [9.186, 9.092, 21.444], [6.848, 0.46, 14.877], [5.69, 5.28, 22.967], [7.627, 2.473, 18.839], [9.297, 5.15, 17.245], [7.435, 7.68, 20.959], [0.439, 6.427, 22.544], [0.434, 7.679, 20.959], [9.187, 7.721, 22.917], [5.722, 8.814, 19.426], [0.313, 7.831, 18.819], [5.688, 0.03, 22.966], [5.807, 9.973, 16.323], [3.702, 3.398, 17.109], [9.208, 3.717, 19.338], [7.457, 8.99, 17.27], [2.184, 7.72, 22.919], [0.179, 9.204, 17.373], [2.186, 9.091, 21.445], [7.438, 6.426, 22.543], [3.932, 7.679, 20.96], [5.024, 5.928, 15.766], [0.437, 1.177, 22.541], [0.437, 10.204, 21.153], [0.467, 2.437, 18.869], [7.745, 3.707, 17.236], [0.807, 6.145, 17.947], [5.776, 3.223, 15.651], [0.433, 2.428, 20.957], [5.692, 3.29, 19.087], [9.021, 6.539, 18.648], [7.445, 2.199, 15.5], [7.366, 7.69, 18.832], [9.187, 0.03, 22.967], [3.93, 2.428, 20.958], [5.588, 4.763, 17.248], [0.438, 4.956, 21.154], [2.188, 0.029, 22.968], [0.329, 3.623, 17.252], [5.684, 2.471, 22.912], [2.154, 3.675, 19.298], [4.175, 7.585, 18.797], [2.19, 5.278, 22.968], [3.937, 1.177, 22.542], [9.184, 2.471, 22.913], [3.937, 4.955, 21.153], [5.684, 7.721, 22.915], [9.187, 3.842, 21.441], [9.534, 0.869, 15.81], [7.438, 1.178, 22.54], [3.936, 10.204, 21.154], [9.095, 8.987, 19.35], [0.603, 4.264, 13.741], [5.686, 9.092, 21.442], [2.137, 4.797, 17.426], [7.432, 2.431, 20.956], [6.325, 8.269, 15.05], [9.003, 10.253, 17.489], [9.188, 5.28, 22.967], [7.403, 6.065, 16.427], [7.438, 4.957, 21.151], [9.34, 1.193, 18.844], [4.603, 0.731, 17.648], [8.566, 3.314, 14.248], [7.012, 8.531, 12.634], [2.013, 1.19, 18.606], [7.482, 2.885, 10.695], [10.046, 5.822, 15.556], [3.628, 3.106, 14.59], [1.669, 1.142, 15.274], [2.496, 9.996, 16.871], [5.053, 6.815, 11.902]]}, "structure_after_r2SCAN": {"cell_angstrom": [10.5, 10.5, 28.0], "elements": "Si O O Si Si O O O O Si O O O Si O Si O Si O O O O Si O Si Si Si Si O O Si O O O Si Si Si Si O O O O Si O O O Si O O O O O O O O Si O O O O O O O O O Si O Si O Si O Si O O O Hf O O Hf O Hf Hf Hf O O Hf Hf O Hf O O O Hf O Hf O O O O O Hf Hf O O Hf O Hf O O O O O O Hf Hf O O Hf O O O O O Hf O Hf O O O Hf O Hf O O O Hf Hf O O Hf O O O O O O Nd O Nd O Nd O Nd O", "tags": "0111101011101010110111000111001100110100100001010011111111011110001000012122112121212112222112111121222122111121111221221211222222122112121121211111111111", "positions_angstrom": [[6.169, 8.598, 8.413], [4.435, 3.173, 11.15], [10.118, 3.378, 9.473], [1.832, 8.657, 14.371], [6.669, 6.857, 15.311], [3.147, 6.063, 6.654], [3.928, 5.438, 10.029], [7.966, 6.501, 5.91], [5.141, 7.967, 9.627], [1.166, 7.168, 10.15], [4.873, 8.839, 17.26], [3.481, 0.656, 8.073], [2.92, 9.331, 13.358], [1.668, 5.991, 7.344], [4.568, 10.579, 15.067], [1.436, 3.488, 6.045], [2.535, 5.23, 15.486], [0.668, 0.909, 14.844], [7.749, 8.847, 8.604], [1.888, 3.873, 11.013], [5.119, 0.977, 10.122], [1.37, 7.18, 13.787], [9.06, 3.06, 6.39], [9.16, 4.525, 7.035], [2.323, 1.757, 8.261], [0.354, 4.225, 10.671], [5.778, 5.489, 12.656], [4.156, 7.0, 10.555], [2.502, 4.258, 5.032], [5.231, 5.897, 5.254], [8.901, 7.883, 9.398], [6.468, 1.885, 12.196], [0.892, 1.212, 8.783], [1.892, 6.64, 8.824], [4.221, 10.27, 13.495], [10.285, 3.4, 13.479], [6.396, 6.218, 6.398], [1.231, 5.81, 14.671], [6.425, 4.864, 7.335], [9.197, 1.808, 7.424], [8.196, 7.595, 10.794], [5.918, 7.503, 7.253], [6.14, 3.351, 6.758], [2.119, 2.193, 6.709], [5.834, 2.175, 7.828], [3.065, 3.021, 8.976], [3.899, 4.96, 5.681], [2.609, 7.556, 10.896], [10.445, 3.09, 5.45], [4.702, 3.563, 6.009], [9.881, 3.68, 11.903], [10.865, 1.89, 13.566], [0.316, 5.847, 10.677], [5.382, 9.738, 12.546], [6.759, 4.873, 11.576], [5.007, 1.714, 11.586], [4.72, 4.596, 13.418], [8.845, 1.144, 9.955], [7.493, 2.953, 5.875], [6.796, 6.321, 13.733], [0.63, 9.825, 14.396], [10.506, 8.279, 9.824], [7.691, 1.357, 17.526], [9.209, 6.753, 8.242], [0.376, 6.528, 6.423], [5.028, 0.92, 8.492], [2.413, 8.404, 15.814], [9.854, 1.72, 8.906], [5.696, 10.062, 7.992], [9.309, 6.097, 6.793], [1.32, 4.409, 7.404], [3.341, 3.939, 10.284], [7.904, 10.5, 21.259], [6.477, 6.57, 18.739], [2.651, 2.765, 23.024], [6.155, 4.136, 21.549], [4.16, 6.008, 18.259], [2.73, 8.791, 19.267], [4.406, 6.72, 22.652], [3.947, 1.282, 12.797], [2.654, 4.135, 21.552], [4.279, 2.429, 18.802], [9.654, 9.386, 21.552], [7.157, 0.797, 15.009], [6.157, 5.574, 23.075], [8.089, 2.753, 18.953], [9.733, 5.391, 17.348], [7.903, 7.974, 21.068], [0.906, 6.721, 22.652], [0.902, 7.973, 21.067], [9.654, 8.016, 23.025], [6.169, 9.118, 19.53], [0.778, 8.126, 18.906], [6.156, 0.324, 23.075], [6.227, 10.182, 16.37], [4.103, 3.64, 17.203], [9.665, 4.021, 19.453], [7.904, 9.25, 17.332], [2.652, 8.014, 23.027], [0.67, 9.558, 17.525], [2.654, 9.385, 21.553], [7.906, 6.721, 22.651], [4.399, 7.973, 21.068], [5.309, 6.218, 15.909], [0.905, 1.472, 22.65], [0.904, 10.499, 21.261], [0.942, 2.714, 18.98], [8.228, 3.937, 17.338], [1.27, 6.433, 18.058], [6.184, 3.497, 15.782], [0.901, 2.723, 21.065], [6.139, 3.566, 19.181], [9.456, 6.874, 18.646], [7.852, 2.468, 15.668], [7.815, 8.013, 18.95], [9.654, 0.324, 23.075], [4.398, 2.723, 21.066], [6.0, 5.043, 17.324], [0.906, 5.25, 21.262], [2.655, 0.323, 23.076], [0.776, 3.894, 17.374], [6.152, 2.766, 23.021], [2.608, 3.958, 19.404], [4.632, 7.842, 18.902], [2.657, 5.573, 23.077], [4.405, 1.472, 22.65], [9.652, 2.766, 23.021], [4.405, 5.249, 21.262], [6.152, 8.015, 23.023], [9.655, 4.137, 21.549], [9.922, 1.129, 15.93], [7.905, 1.472, 22.648], [4.404, 10.499, 21.262], [9.543, 9.282, 19.457], [0.909, 4.522, 13.719], [6.154, 9.387, 21.551], [2.579, 5.082, 17.502], [7.9, 2.725, 21.065], [6.719, 8.46, 15.065], [9.441, 10.535, 17.615], [9.656, 5.574, 23.075], [7.738, 6.193, 16.372], [7.906, 5.252, 21.259], [9.808, 1.488, 18.956], [5.012, 1.009, 17.682], [8.945, 3.49, 14.34], [7.057, 8.392, 12.545], [2.469, 1.459, 18.691], [7.783, 3.032, 10.912], [10.466, 6.002, 15.658], [4.038, 3.078, 14.831], [2.085, 1.362, 15.477], [2.957, 10.228, 17.015], [5.052, 6.85, 11.946]]}, "notes_on_the_results": {"known_limit": "Where our DFT code holds a lanthanide's 4f shell in the core, it uses pslibrary's PAW files with an added f projector. That projector was set by agreement with VASP, so a repeat in VASP isn't wholly independent. "}, "run_times": ["melt and quench of 2 cells with the learned potential PET-MAD, 64 runs (154 atoms): 2,499 to 5,071 s each on 4 vCPUs (AMD EPYC, Intel Xeon).", "r²SCAN relaxation in our DFT code, 127 runs (154 atoms): 107 to 627 s each on 16 vCPUs (AMD EPYC, Intel Xeon).", "HSE06 single point in our DFT code, 4 runs (154 atoms): 523 to 857 s each on 16 vCPUs (AMD EPYC, Intel Xeon)."]}